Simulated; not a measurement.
{"formula": "C10H8Br2CdN2", "space_group": "C2/c", "property": "band gap", "method": {"name": "HSE06, without phonons or spin–orbit coupling, but for the values that name the coupling", "program": "dft", "known_error": "In our tests on 150 semiconductors to which it gave 1 to 4 eV, HSE06 missed the measured gap by 0.3 eV on average, and was up to about 1 eV too narrow in ionic ones."}, "notes": ["In our tests on 16 gaps under 4 eV, HSE06 with the coupling was 0.2 eV narrower than measured on average, and it can be 1 eV narrower in an ionic crystal.", "Coordinates of k are in the reciprocal axes of the conventional cell."], "structure": {"cell": {"a": 16.787, "b": 9.587, "c": 7.203, "beta": 106.9}, "sites": [["N", "8f", 0.0736, 0.2098, 0.3925], ["H", "8f", 0.0601, 0.138, 0.828], ["H", "8f", 0.1703, 0.3192, 0.5739], ["H", "8f", 0.1997, 0.126, 0.0594], ["H", "8f", 0.2584, 0.1068, 0.6884], ["Cd", "4e", 0, 0.4099, 0.25], ["C", "8f", 0.0416, 0.0856, 0.3224], ["C", "8f", 0.0857, 0.0375, 0.8831], ["C", "8f", 0.149, 0.2157, 0.5211], ["C", "8f", 0.1645, 0.0309, 0.0137], ["C", "8f", 0.1973, 0.098, 0.5843], ["Br", "8f", 0.1019, 0.4068, 0.9912]], "relaxed_in": "r²SCAN+rVV10", "starting_structure": "a measured one from the Crystallography Open Database"}, "values": {"band_gap_eV": 3.56, "gap_type": "indirect", "valence_top_at": "Γ", "conduction_bottom_at": "zone-boundary point k = (1, 0, 0)", "least_direct_gap_eV": 3.6, "least_direct_gap_at": "zone-boundary point k = (1, 0, 0)", "band_gap_with_spin_orbit_eV": 3.5}, "ground_state": {"method": "r²SCAN+rVV10", "program": "dft", "energy_above_hull_meV_per_atom": 190, "band_gap_eV": 2.77, "magnetic_order": "none"}, "notes_on_the_results": {"notes": ["The gap with spin–orbit coupling is HSE06's, less the 0.06 eV that the coupling takes from the gap in r²SCAN on this structure."]}, "run_times": {"this_property": ["HSE06 single point with band energies (46 atoms, 30 k-points, bands at 5 k-points): 37 s on 32 vCPUs (AMD EPYC).", "r²SCAN single point, 2 runs (46 atoms): 6 s (24 k-points) and 15 s (75 k-points) on 16 vCPUs (AMD EPYC).", "r²SCAN single point with band energies, 2 runs (46 atoms, 24 k-points): 10 s (bands at 20 k-points) and 15 s (bands at 66 k-points) on 16 vCPUs (AMD EPYC).", "r²SCAN+SOC single point with band energies (46 atoms, 24 k-points, with a search for the band edges over many further k-points): 44 s on 16 vCPUs (AMD EPYC).", "Together these used 44 vCPU-minutes.", "Of these, the runs added for a study of the band edges with spin–orbit coupling (methods run: r²SCAN, r²SCAN+SOC) used 24 vCPU-minutes.", "A calculation may also rest on runs that weren't added for it."]}}